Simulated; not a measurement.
{"formula": "In2AsP", "space_group": "R3m", "property": "pair of antisites", "of": {"defect": "As and In on each other's sites", "charge": 0}, "method": {"name": "r²SCAN+rVV10 supercell, relaxed in a fixed cell", "program": "dft", "known_error": "It wasn't checked against measurement; in seven tests a larger cell changed it by up to 0.34 eV, and may change it by more where the two atoms aren't neighbours or leave their sites."}, "notes": ["Two nearby atoms of unlike elements, from among As and In, were exchanged in a supercell of 64 atoms that repeats every 12.0 Å, and all atoms were relaxed in the fixed cell.", "Only the neutral defect was calculated, though in a crystal with a gap a charged one may cost less.", "An element's sites are numbered in the order in which the structure lists them."], "caution": "The crystal's structure or ground state is in some doubt; see the notes after the results.", "structure": {"cell": {"a": 4.23, "c": 20.728}, "sites": [["In", "3a", 0, 0, 0], ["In", "3a", 0, 0, 0.4955], ["As", "3a", 0, 0, 0.6224], ["P", "3a", 0, 0, 0.1231]], "relaxed_in": "r²SCAN+rVV10", "starting_structure": "a calculated one from the Alexandria database"}, "values": {"energy_to_exchange_two_nearby_atoms_eV": 3.08}, "ground_state": {"method": "r²SCAN+rVV10", "program": "dft", "energy_above_hull_meV_per_atom": 6, "magnetic_order": "none"}, "notes_on_the_results": {"notes": ["The cheapest pair is As–In1 (2.61 Å), whose exchange takes 3.08 eV.", "The mean distance to the atoms that were nearest to each site goes from 2.61 to 2.67 Å with In on As's site (3 In and 1 As) and from 2.59 to 2.50 Å with As on In1's site (1 In, 2 As and 1 P, which end at 2.39 to 2.62 Å).", "The crystal's gap in r²SCAN+rVV10 is 0.52 eV, and the swap leaves 4.0 electrons in it, about 0.3 eV above the valence band (from 0.0 to 1.2 eV in this cell). In so small a cell, the swap's energy can lie 0.5 eV from a lone one's.", "A learned potential (PET-OMat) gave DFT its first guesses, and found no other low minimum by pushing the atoms around this pair, leaving aside any in which it goes back. Also relaxed: As–In2 (2.63 Å), 0.49 eV higher.", "The remaining notes are on the crystal's structure and ground state.", "At its size, the gap in r²SCAN+rVV10 is typically 20 to 40% too narrow, by our tests, and can be under half the real one."]}, "run_times": {"this_property": ["The learned potential PET-OMat, relaxations of a supercell with an antisite pair (64 atoms, 2 defect positions): 23 s on 16 vCPUs (Intel Xeon).", "r²SCAN+rVV10 relaxation in a fixed cell, 3 runs (64 atoms, 2×2×2 k-mesh): from 49 s (4 steps) to 60 s (6 steps) on 16 vCPUs (AMD EPYC), summing to 2.7 min.", "r²SCAN+rVV10 single point, 5 runs (64 atoms): from 45 s (2×2×2 k-mesh, spin-polarised) to 89 s (32 k-points) on 16 vCPUs (AMD EPYC), summing to 5.0 min.", "r²SCAN+rVV10 single point, 2 runs (4 atoms): 8 s (128 k-points) and 12 s (512 k-points) on 4 vCPUs (AMD EPYC).", "Together these used 2.2 vCPU-hours.", "Its runs, timed or not, include those on the perfect crystal."]}}